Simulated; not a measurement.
{"formula": "Ho3Ru4Si12", "space_group": "Cmce", "property": "relaxed structure and formation energy", "method": {"name": "r²SCAN", "program": "our DFT code", "known_error": "On compounds of trivalent lanthanides with 4f in the core in our tests, it missed measured volumes by 1.5% and five formation enthalpies by 0.1 eV per atom on average. Its competing phases and elements may have used any of our builds. Put on one zero, their energies agreed within 0.13 meV per atom in nine of ten, but about one magnetic run in fifty ended in another state."}, "notes": ["A learned potential took the relaxation's first steps, and DFT finished it. No distortion of lower symmetry was looked for, except any that an order of spins or orbitals brings, so the crystal may be unstable against one.", "The hull is built from a list of measured and predicted phases of these elements, in the same method. Most of those were relaxed by a learned potential and then loosely by DFT, which in a few left the potential's cell as it was.", "The states at the Fermi level are averaged over about 0.1 eV.", "A label such as Ho1 counts that element's sites, in the structure's order.", "The formation energy is relative to hcp Ho (taken without spin, though weak 5d moments would lower that metal by about 20 meV per atom in r²SCAN with 4f frozen), hcp Ru and diamond Si.", "Our list of phases has no other structure of this formula, so none was compared.", "Ho is calculated as trivalent, with its 4f electrons held in the core, so their moment and levels are left out. Its PAW file is pslibrary's, regenerated with an added f projector that was set by agreement with VASP.", "Holding 4f in the core leaves false steps in formation energy from one lanthanide to the next. The energy above the hull mostly cancels these steps. A frozen 4f shell overstates the lanthanides' contraction."], "values": {"formation_energy_eV_per_atom": -0.667, "energy_above_hull_meV_per_atom": 4, "band_gap_eV": 0.0, "states_at_fermi_level_per_eV_per_atom": 0.2, "unenhanced_sommerfeld_coefficient_mJ_per_K2_per_mol_of_atoms": 0.47, "density_g_per_cm3": 6.82, "volume_Å3_per_atom": 15.85, "magnetic_order_without_4f_moments": "none", "dimensions_of_bonding": 3, "is_polar": false, "nearest_neighbours_Å": {"Ru–Si": 2.31, "Ho–Si": 2.96}, "neighbours": {"Ho1": "12 Si at 3.01 to 3.09 Å and 6 Ru (2 at 3.12 and 4 at 3.18 Å)", "Ho2": "12 Si at 2.96 to 3.21 Å and 4 Ru (2 at 3.21 and 2 at 3.24 Å)", "Ru1": "5 Si (1 at 2.31 and 4 at 2.40 Å) and 5 Ho (1 at 3.12, 2 at 3.21 and 2 at 3.24 Å)", "Ru2": "7 Si (1 at 2.36, 2 at 2.39 and 4 at 2.51 Å), 1 Ru at 2.91 Å and 2 Ho at 3.18 Å", "Si1": "1 Ru at 2.31 Å, 4 Si at 2.46 Å and 4 Ho (2 at 2.96 and 2 at 2.99 Å)", "Si2": "3 Ru (1 at 2.36 and 2 at 2.39 Å), 4 Si at 2.61 Å and 2 Ho at 3.01 and 3.02 Å", "Si3 and Si4": "2 Ru at 2.40 to 2.51 Å, 4 Si at 2.46 to 2.66 Å and 3 Ho at 3.08 to 3.21 Å [2 more Si at 3.11 to 3.12 Å]"}, "lowest_mixture_of_other_formulas": [{"formula": "Ho5Ru4Si14", "space_group": "P2_1/c", "share_of_atoms": 0.726, "formation_energy_eV_per_atom": -0.727, "structure_is_by_analogy": true}, {"formula": "RuSi2", "space_group": "Cmce", "share_of_atoms": 0.253, "formation_energy_eV_per_atom": -0.566, "structure_is_from": "the Materials Project"}, {"formula": "Si", "share_of_atoms": 0.021}], "energy_above_that_mixture_meV_per_atom": 4}, "structure": {"cell": {"a": 18.423, "b": 8.083, "c": 8.087}, "sites": [["Ho", "4a", 0, 0, 0], ["Ho", "8e", 0.25, 0.2468, 0.25], ["Ru", "8d", 0.1691, 0, 0], ["Ru", "8f", 0, 0.1272, 0.6274], ["Si", "8d", 0.2945, 0, 0], ["Si", "8f", 0, 0.1663, 0.334], ["Si", "16g", 0.1172, 0.0041, 0.7274], ["Si", "16g", 0.1172, 0.2275, 0.5054]], "relaxed_in": "r²SCAN", "before_relaxation": {"source": "a calculated one from the Materials Project", "space_group": "Cmce", "cell": {"a": 18.495, "b": 8.127, "c": 8.13}, "sites": [["Ho", "4a", 0, 0, 0], ["Ho", "8e", 0.25, 0.2462, 0.25], ["Ru", "8d", 0.1695, 0, 0], ["Ru", "8f", 0, 0.1273, 0.6273], ["Si", "8d", 0.2952, 0, 0], ["Si", "8f", 0, 0.1667, 0.3334], ["Si", "16g", 0.1171, 0.0062, 0.7287], ["Si", "16g", 0.1171, 0.2295, 0.5071]]}}, "notes_on_the_results": {"notes": ["The relaxed crystal is itself among the listed phases, one from the Materials Project, and the Materials Project or the COD lists a sample in its space group.", "No lower state came from starting with parallel or opposed spins."]}, "run_times": {"relaxation_and_ground_state": ["The learned potential PET-OMat, first guess at the structure, which DFT may not use (38 atoms): 11 s on 4 vCPUs (AMD EPYC).", "Our DFT code, r²SCAN single point, 12 runs: from 12 s (38 atoms, 75 k-points, light settings) to 60 s (76 atoms, 36 k-points, spin-polarised, light settings) on 16 vCPUs (AMD EPYC), summing to 5.5 min.", "Our DFT code, r²SCAN relaxation (38 atoms, 64 k-points, 6 steps): 27 s on 16 vCPUs (AMD EPYC).", "Our DFT code, r²SCAN single point with band energies (38 atoms, 90 k-points, bands at 96 k-points): 56 s on 16 vCPUs (AMD EPYC).", "Together these used 1.8 vCPU-hours."]}}